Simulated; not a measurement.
{"formula": "C14H19NO4S", "space_group": "P2_1", "property": "refractive index and optical absorption", "method": {"name": "r²SCAN+rVV10 by independent particles, moved to HSE06's gap, without excitons, local fields, phonons or spin–orbit coupling", "program": "dft", "known_error": "In our tests on three crystals of molecules or rare-gas atoms the refractive index was 6 to 9% too high, partly because their relaxed cells are denser than the measured ones."}, "notes": ["Local fields, which are strong in a molecule or a molecular ion, would lower the index most along its bonds, and can halve the birefringence, though they hardly changed a carbonate's.", "The onsets rest on HSE06's gap, which is too narrow in such crystals, and leave out excitons, which lower a real edge and so take back much of that error, or reverse it. In our two tests, that gap lay 0.3 and 0.4 eV above the measured edge of absorption.", "Coordinates of k are in the reciprocal axes of the conventional cell.", "The remaining notes are on the crystal's structure and ground state.", "In a crystal of molecules, the gap in r²SCAN+rVV10 was typically 35 to 45% narrower than by G₀W₀ in our tests."], "structure": {"cell": {"a": 6.029, "b": 13.215, "c": 8.597, "beta": 93.75}, "sites": [["C", "2a", -0.0085, 0, 0.2875], ["C", "2a", 0.109, 0.3688, 0.536], ["C", "2a", 0.0962, 0.8217, 0.4514], ["C", "2a", 0.1456, 0.7256, 0.5416], ["C", "2a", 0.1615, 0.4573, 0.6179], ["C", "2a", 0.1668, 0.6039, 0.1051], ["C", "2a", 0.1954, 0.9528, 0.272], ["C", "2a", 0.2468, 0.8639, 0.3532], ["C", "2a", 0.3, 0.8832, 0.7831], ["C", "2a", 0.306, 0.0385, 0.654], ["C", "2a", 0.3157, 0.3414, 0.9619], ["C", "2a", 0.3404, 0.6443, 1.0039], ["C", "2a", 0.3357, 0.3013, 0.1273], ["C", "2a", 0.4177, 0.7817, 0.8156], ["H", "2a", 0.075, 0.5426, 0.0449], ["H", "2a", 0.047, 0.5703, 0.7732], ["H", "2a", 0.0258, 0.7145, 0.6301], ["H", "2a", 0.1297, 0.6598, 0.4642], ["H", "2a", 0.0487, 0.6619, 0.1357], ["H", "2a", 0.1256, 0.7539, 0.9269], ["H", "2a", 0.1421, 0.3598, 0.9314], ["H", "2a", 0.1406, 0.0228, 0.6014], ["H", "2a", 0.2285, 0.336, 0.4616], ["H", "2a", 0.249, 0.5709, 0.2098], ["H", "2a", 0.279, 0.1595, 0.0937], ["H", "2a", 0.2976, 0.0854, 0.7576], ["H", "2a", 0.2744, 0.3581, 0.2055], ["H", "2a", 0.3216, 0.4933, 0.6076], ["H", "2a", 0.3148, 0.9859, 0.1978], ["H", "2a", 0.4079, 0.8285, 0.3441], ["H", "2a", 0.3698, 0.2855, 0.8789], ["H", "2a", 0.4135, 0.4104, 0.9507], ["H", "2a", 0.4082, 0.0733, 0.5692], ["O", "2a", 0.1198, 0.9029, 0.8294], ["O", "2a", 0.2009, 0.2147, 0.1451], ["O", "2a", 0.4155, 0.9444, 0.6971], ["O", "2a", 0.4791, 0.1001, 0.004], ["N", "2a", 0.2865, 0.7303, 0.9264], ["S", "2a", 0.427, 0.7108, 0.6303]], "relaxed_in": "r²SCAN+rVV10", "starting_structure": "a measured one from the Crystallography Open Database"}, "values": {"refractive_index_at_long_wavelengths": 1.7, "electronic_permittivity": 2.88, "refractive_index_at_589_nm": 1.72, "refractive_index_at_589_nm_by_polarisation": {"at 27° from c": 1.67, "along b": 1.73, "at 23° from a": 1.77}, "birefringence_at_long_wavelengths": 0.102, "birefringence_at_589_nm": 0.108, "abbe_number": 36, "onset_of_direct_absorption_at_1_per_μm_eV": 4.93, "onset_above_band_gap_eV": 0.06, "onset_of_direct_absorption_at_10_per_μm_eV": 5.54, "direct_absorption_at_589_nm_per_μm": 0, "efficiency_of_an_ideal_solar_cell_0.5_μm_thick_by_direct_absorption_percent": 0.0}, "ground_state": {"method": "r²SCAN+rVV10", "program": "dft", "energy_above_hull_meV_per_atom": 162, "magnetic_order": "none"}, "notes_on_the_results": {"notes": ["Every transition is moved up by 1.01 eV, which makes the least direct gap 4.91 eV, as in HSE06. The band gap in HSE06 is 4.88 eV, and without phonons nothing is absorbed between the two.", "The transition across r²SCAN+rVV10's least direct gap, at a point near k = (0.42, 0, 0.41), is weak: its Kane energy 2|p|²/m is 0.06 eV, as a mean over polarisations. The first transition at that point whose mean Kane energy is 1 eV or more lies 1.18 eV higher.", "Some polarisation reaches 1 per μm at 4.91 eV, and at 5.47 eV all of them do, a spread of 0.56 eV. The first polarisation lies along b and the last at 26° from a, 90° apart. In between, the strongest absorption falls back to 0.01 per μm, at 5.32 eV.", "Up to 12 eV, the mean ε₂, smoothed by 0.1 eV, has peaks of 4.8 at 6.2 eV, 1.6 at 7.2 eV and 1.7 at 8.1 eV.", "The remaining notes are on the crystal's structure and ground state.", "Its volume ends 5% smaller than in the measured structure from which it began. The calculation leaves out thermal and zero-point expansion."]}, "run_times": {"this_property": ["HSE06 single point with band energies (78 atoms, 12 k-points, bands at 8 k-points): 89 s on 32 vCPUs (Intel Xeon).", "r²SCAN+rVV10 single point with independent-particle optics (78 atoms, 36 k-points, 18-point k-mesh for the optics, 285 bands, k·p interpolation between the k-points): 55 s on 16 vCPUs (AMD EPYC).", "r²SCAN+rVV10 single point with independent-particle optics (78 atoms, 36 k-points, 1 k-point for the optics, 113 empty bands): 64 s on 16 vCPUs (Intel Xeon).", "Together these used 79 vCPU-minutes."]}}